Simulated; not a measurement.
{"formula": "Zr3C2N", "space_group": "I4/mmm", "property": "Bader charges", "method": {"name": "r²SCAN, with Bader's analysis of the density", "program": "our DFT code", "known_error": "In our tests on over 100 crystals, our DFT code's and VASP's mean charges of an element differed by 0.01 e in the median, and by about 0.3 e at most, in perchlorates, where our DFT code's match a calculation with all the electrons."}, "notes": ["Sites are numbered by element in the order of the structure's list, and are given only where an element's atoms differ by 0.05 e or more.", "A Bader charge is not an oxidation state: in a salt it's usually smaller, and in an alloy it also counts how the atoms share the space.", "Our own script averages the atoms' charges, and gives any maximum of the density on a bond between two like atoms of a non-metal or metalloid to those atoms.", "Electrons between the atoms, as in an electride, count as an atom's unless the density has a maximum there."], "structure": {"cell": {"a": 3.302, "c": 14.016}, "sites": [["Zr", "2a", 0, 0, 0], ["Zr", "4e", 0, 0, 0.3332], ["C", "4e", 0, 0, 0.1651], ["N", "2b", 0, 0, 0.5]], "relaxed_in": "r²SCAN", "starting_structure": "a calculated one from the Alexandria database"}, "values": {"mean_charges_e": {"Zr": 2.02, "C": -2.08, "N": -1.9}, "charges_of_unlike_sites_e": {"Zr1": 2.06, "Zr2": 2.01}, "mean_basin_volumes_Å3": {"Zr": 11.4, "C": 14.5, "N": 13.2}}, "ground_state": {"method": "r²SCAN", "program": "our DFT code", "energy_above_hull_meV_per_atom": 13, "magnetic_order": "none"}, "notes_on_the_results": {"notes": ["The remaining notes are on the crystal's structure and ground state.", "The crystal lies 13 meV per atom above another structure of this formula, one from OQMD in space group C2/c."]}, "run_times": {"this_property": ["Our DFT code, r²SCAN single point with Bader charges (6 atoms, 1,125 k-points): 6 s on 4 vCPUs (AMD EPYC)."]}}